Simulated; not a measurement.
{"formula": "K3MnH6", "space_group": "Fm-3m", "property": "effective masses", "method": {"name": "r²SCAN without spin–orbit coupling or phonons, as the bare bands' conductivity masses, averaged over each edge's carriers at 300 K", "program": "The DFT code and BoltzTraP2 26.3.1", "known_error": "We have no test on magnets or on bands as narrow as its holes', whose masses depend strongly on the functional, and whose real carriers often hop as small polarons."}, "notes": ["The distance to the next band is the least at one k-point, among the states within 0.1 eV of the edge.", "The masses are averaged over magnetic domains.", "The moments are held in their order, which a real crystal may have lost at 300 K. Another order, even of nearly the same energy, can halve or double a heavy mass.", "The remaining notes are on the crystal's structure and ground state.", "r²SCAN can choose the wrong magnetic order, or give one to a crystal that really has none."], "caution": "Some of these results are doubtful; see the notes after them.", "structure": {"cell": {"a": 8.344}, "sites": [["K", "4a", 0, 0, 0], ["K", "8c", 0.25, 0.25, 0.25], ["Mn", "4b", 0.5, 0.5, 0.5], ["H", "24e", 0.301, 0, 0]], "relaxed_in": "r²SCAN", "starting_structure": "a calculated one from the Alexandria database"}, "values": {"electron_mass_mₑ": 2.1, "electron_density_of_states_mass_mₑ": 2.9, "effective_density_of_conduction_states_at_300_K_per_cm3": 1.2e+20, "distance_to_the_next_conduction_band_of_its_spin_eV": 0.0, "hole_mass_mₑ": 11, "hole_density_of_states_mass_mₑ": 10, "effective_density_of_valence_states_at_300_K_per_cm3": 8.3e+20, "distance_to_the_next_valence_band_of_its_spin_eV": 1.35}, "ground_state": {"method": "r²SCAN", "program": "dft", "energy_above_hull_meV_per_atom": 9, "magnetic_order": "antiferromagnetic", "kind_of_order_is_decided_in_this_method": false}, "notes_on_the_results": {"notes": ["Two bands of one spin meet at the conduction bottom, to within 5 meV.", "HSE06 puts a band edge in another valley, so the masses may differ from these.", "The gap of these bands, 0.73 eV, is well under HSE06's, 2.60, but HSE06 can overstate the gaps of such compounds, so either may be the nearer.", "The magnetic cell is twice as large as the crystal's primitive cell. That folds the bands, so the next band can be the same one, brought from another wavevector.", "The remaining notes are on the crystal's structure and ground state.", "The magnetic order is undecided, since the lowest states are too close to rank with confidence.", "The gap depends on the order: in r²SCAN and on the same k-points, another state, with a net moment of 2.0 μB per formula unit, has a gap that is 0.27 eV narrower.", "In its magnetic order, a distortion strains the crystal by up to 0.4% and shifts atoms by up to 0.01 Å, which is averaged out in the structure that is given.", "Without a U, the gap in r²SCAN of a compound with moments on an open d shell can be several times too narrow."]}, "run_times": {"this_property": ["r²SCAN single point with band energies, 5 runs (20 atoms, 150 k-points, spin-polarised): from 13 s (bands at 30 k-points) to 35 s (bands at 320 k-points) on 16 vCPUs (Intel Xeon), summing to 1.8 min.", "BoltzTraP2, band interpolation and Boltzmann transport (20 atoms, 8 bands, 123 irreducible k-points): 4 s on 4 vCPUs (Intel Xeon).", "Together these used 29 vCPU-minutes."]}}